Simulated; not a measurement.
{"step": "H2* → 2 H*", "covered_by": "Cl*, 7 in the cell, or 7.5 a nm²", "face": "NiAl(110)", "about": "Part of a network of reactions for the thermal atomic layer deposition of NiAl on itself. The slab was cut from the crystal at rev-vdW-DF2's lattice (a = 2.881 Å), and is 6.2 Å thick, with its lowest 50% of atoms held and Al and Ni outermost. In rev-vdW-DF2 it had the lowest surface energy of 8 endings of 5 low-index faces that aren't polar, each in its smallest cell, at chemical potentials midway between those of the film's equilibria with its two neighbouring solids. In rev-vdW-DF2's tests of this slab with Cl, CO and an adatom, a finer k-mesh than the energies' moved an energy of adsorption by up to 0.02 eV (1.2%), a wider cell (where the site was the same) by 0.01 eV (1.1%), and more held layers by 0.04 eV (2.9%), where the percentages are of those energies' mean size.", "method": "Plane-wave PAW DFT in our DFT code. rev-vdW-DF2 made the structures and vibrations, from starts that learned potentials proposed, and r²SCAN+rVV10, optB88-vdW and RPBE are single points on those structures. optB88-vdW is close kin to rev-vdW-DF2, so their agreement shows little. RPBE has no dispersion, so it binds large fragments too weakly, to the slab and to each other. A star marks what is adsorbed. Energies are electronic, with no zero-point energy unless they say so. PET-MAD ran with D3 dispersion. The slab is Al32Ni32, with its lowest 32 atoms held, in a cell of 0.94 nm² by 22.5 Å, with a dipole correction. Its k-mesh is 2×2 shifted for structures and 3×3 for energies, which are extrapolated from a Gaussian smearing of 0.2 eV. Each energy had a search for lower electronic states. rev-vdW-DF2's also tested for a magnet, and the other methods have spin only where it found one. In a bond or a structure the slab's atoms are marked (s) and the layer's (l), and z is from the slab's highest atom under the layer alone. Atoms count as bonded within 1.22 times the sum of their covalent radii plus 0.1 Å, and hollows of different stacking aren't told apart. Wavenumbers are with the slab held still, so by the reduced mass the stretch of a bond to one of its atoms is too low, by up to about half where that atom is much the lighter. The layer is held still too, so the stretch of a heavy atom's bond to one of its light atoms can be several times too low. The layer's copies are spectators, and whatever the equation names is added to them. Every structure has that same count, which stay whole on the slab but are arranged anew, and its energy is taken against the layer alone, as its own search arranged it, which needn't be the lowest way. What is added can squeeze the spectators into the rest of a small cell, which can cost more than on a wide face at this coverage. Only a metal atom that is added, bare or in a complex, may bond to spectators, and not if one of its ligands is their like. Any other bond to one counts as another species, and so as another step. Whether such a layer would form, or last at a process's temperature, isn't tested here. Each reactant and product is at its lowest found, in a cell of its own with the whole layer. But H2* was sought by landing the free molecule, so a lower form may lie behind a barrier. A path may pass through such a form, and the values still count from the given one.", "the_layer_alone_in_rev-vdW-DF2": {"copies_by_their_bonds": {"Cl to 2 Al and 1 Ni": 7}}, "search": "The learned potential PET-MAD began 18 scans and 40 guesses with the bonds half made, tried tops in 160 further arrangements of the spectators, and refined the lowest. DFT tried 2 of its lowest paths, and a lower one may exist. Moves between sites, of the spectators too, are taken to be faster than the step.", "known_errors": ["Against 15 barriers of small molecules on Ru, Rh, Ir and NiAl, derived from measurements (three are those of functionals that match molecular beams, one of them RPBE), the mean absolute error was 0.41 eV (46% of the mean size) in rev-vdW-DF2, 0.50 (55%) in r²SCAN+rVV10, 0.35 (39%) in optB88-vdW and 0.16 (18%) in RPBE. On average rev-vdW-DF2 put the 7 from the gas 0.56 eV (77%) too low, the 5 splittings on the surface 0.29 eV (31%) too low and the 3 recombinations 0.28 eV (22%) too high. In rev-vdW-DF2, 29 differences between them of over 0.2 eV (0.87 on average) were 58% off, and 86% had the right sign. So rev-vdW-DF2 missed our pass mark (0.2 eV and 25%, with differences under 50% off and 85% right in sign). RPBE met it. Trends between faces are barely tested. No measured case had a halogen, a precursor or a large ligand, or was on Mo or a silicide.", "That check is of clean faces. Among spectators only two values were checked, water's binding among O on Ru and CO's barrier to burning among O on Rh (with 0.44 of a layer, against the measured 0.5), and the mean absolute error was 0.18 eV (20% of the mean size) in rev-vdW-DF2, 0.33 (37%) in r²SCAN+rVV10, 0.18 (21%) in optB88-vdW and 0.27 (30%) in RPBE. These are too few for a pass.", "A lower arrangement may exist. A fragment that is no step's reactant has seldom had such a start.", "Of 161 random states and tops on covered faces, a search twice as long from another seed found one lower by over 0.1 eV for 29 (18%), by 1.12 eV at most, and only a higher one for 25. It found one for 1 of the 2 that had none.", "In 14 random cases with no spin in the narrower cells, VASP's r²SCAN+rVV10 gave the saddles' heights over their two ends within 0.008 eV of this program's on average (1.0% of their mean size), and 0.04 eV at worst."], "outcome": "The top is a saddle that was converged on DFT's forces, with a negative curvature along its mode. DFT relaxations from its two sides gave the structures before and after it. Those could stop at 0.05 eV/Å, so either may be a shelf and no true minimum.", "top_above_the_reactants_eV": {"covered": {"rev-vdW-DF2": 0.09, "r²SCAN+rVV10": 0.05, "optB88-vdW": 0.12, "RPBE": 0.1, "range": "0.07 eV, of values near zero (0.07 eV without RPBE)"}, "clean": {"rev-vdW-DF2": 0.21, "r²SCAN+rVV10": 0.01, "optB88-vdW": 0.33, "RPBE": 0.38}}, "top_above_the_free_molecule_eV": {"covered": {"rev-vdW-DF2": -0.11, "r²SCAN+rVV10": -0.35, "optB88-vdW": 0.0, "RPBE": 0.15, "range": "0.50 eV, 328% of their mean size (0.35 eV without RPBE)", "signs": "differ, but only by RPBE's"}, "clean": {"rev-vdW-DF2": 0.17, "r²SCAN+rVV10": -0.03, "optB88-vdW": 0.28, "RPBE": 0.39}}, "top_above_the_products_eV": {"covered": {"rev-vdW-DF2": 0.54, "r²SCAN+rVV10": 0.54, "optB88-vdW": 0.61, "RPBE": 0.56, "range": "0.07 eV, 12% of their mean size (0.07 eV without RPBE)"}, "clean": {"rev-vdW-DF2": 0.78, "r²SCAN+rVV10": 0.87, "optB88-vdW": 0.78, "RPBE": 0.74}}, "reaction_energy_eV": {"covered": {"rev-vdW-DF2": -0.45, "r²SCAN+rVV10": -0.49, "optB88-vdW": -0.49, "RPBE": -0.46, "range": "0.04 eV, 8% of their mean size (0.04 eV without RPBE)", "signs": "agree"}, "clean": {"rev-vdW-DF2": -0.57, "r²SCAN+rVV10": -0.86, "optB88-vdW": -0.44, "RPBE": -0.36}}, "rise_of_the_top_from_the_clean_face_eV": {"rev-vdW-DF2": -0.28, "r²SCAN+rVV10": -0.33, "optB88-vdW": -0.27, "RPBE": -0.23, "range": "0.10 eV, 36% of their mean size (0.06 eV without RPBE)", "signs": "agree"}, "entrance": "PET-MAD pressed the molecule through the layer onto the slab and lifted it off in several ways, and DFT relaxed only the highest point of the lowest one or two, with the height of its centre held and springs that keep its bonds from stretching far, which can raise it. A point whose layer then moved by over 0.8 Å is passed over, so the easiest way in may be lower. It lay 3.7 Å from the slab, and at -0.07 eV against the free molecule in rev-vdW-DF2. So no clear barrier over the gas was seen, but the potential may hide one further in.", "rates": {"about": "By transition-state theory, at kT/h over the highest in free energy of the top and the two sides, with no tunnelling, diffusion or count of equivalent paths. Where two fragments meet, a constant is per site, and is to be multiplied by both coverages. The adsorbate's atoms vibrate harmonically on a rigid slab, with imaginary modes and those under 50 cm⁻¹ raised to that, which understates the entropy of what is loosely bound. They leave out the layer's own vibrations and the entropy of its arrangements.", "°C": [200, 300, 400], "forward": {"rev-vdW-DF2_zero_point_change_to_the_top_eV": -0.08, "rev-vdW-DF2_prefactor_over_the_top_at_300_°C_per_s": "1.0e+13", "log10_rate_constant_per_s": {"rev-vdW-DF2": [12.9, 12.9, 13.0], "r²SCAN+rVV10": [13.0, 13.1, 13.1], "optB88-vdW": [12.6, 12.7, 12.8], "RPBE": [12.8, 12.9, 12.9], "range": [0.4, 0.4, 0.3], "range_without_RPBE": [0.4, 0.4, 0.3]}}, "backward": {"rev-vdW-DF2_zero_point_change_to_the_top_eV": 0.03, "rev-vdW-DF2_prefactor_over_the_top_at_300_°C_per_s": "4.5e+12", "log10_rate_constant_per_s": {"rev-vdW-DF2": [6.6, 7.6, 8.4], "r²SCAN+rVV10": [6.3, 7.5, 8.3], "optB88-vdW": [5.9, 7.1, 7.9], "RPBE": [6.4, 7.5, 8.2], "range": [0.7, 0.5, 0.5], "range_without_RPBE": [0.7, 0.5, 0.5]}}, "from_the_gas": {"about": "Of an ideal gas that is trapped at every collision, and then either leaves or takes this step, on 15 sites a nm². It assumes a free way to where the path begins, which may be a ready hole in the layer, so the real chance may be orders of magnitude lower.", "collisions_per_site_and_s_at_10_Pa": [57000.0, 52000.0, 48000.0], "log10_chance_per_collision_if_the_way_in_is_free": {"rev-vdW-DF2": [-0.7, -0.8, -0.9], "r²SCAN+rVV10": [0.0, 0.0, -0.1], "optB88-vdW": [-1.8, -1.7, -1.7], "RPBE": [-3.4, -3.1, -2.8], "range": [3.4, 3.1, 2.7], "range_without_RPBE": [1.8, 1.7, 1.6]}}}, "in_rev-vdW-DF2": {"apart": {"H2*": "H to 1 Ni (×2)", "H*": "H to 1 Ni"}, "along_the_path": {"before": {"eV_against_the_top_on_the_structures_mesh": -0.11, "parting_H1–H2_Å": 0.88, "bonded": "H to 1 Ni (×2)"}, "top": {"eV_against_the_top_on_the_structures_mesh": 0.0, "parting_H1–H2_Å": 1.25, "bonded": "H to 1 Ni (×2)"}, "after": {"eV_against_the_top_on_the_structures_mesh": -0.2, "parting_H1–H2_Å": 2.08, "bonded": "H to 2 Al and 1 Ni (×2)"}}, "at_the_top": {"bonds_to_the_slab_Å": {"H1–Ni(s)": [1.52], "H2–Ni(s)": [1.5]}, "bader_charge_e": -0.27, "bader_charges_e": {"H1": -0.14, "H2": -0.12}, "work_function_eV": {"the_layer_alone": 5.04, "with_it": 5.0}, "wavenumbers_cm-1": "843i 294 477 499 1787 1909", "to_the_nearest_spectators_Å": ["H2–Cl(l) 2.68", "H2–Cl(l) 2.96", "H2–Cl(l) 2.99"], "structure_Å": "H1 0.00 0.00 1.19; H2 1.00 -0.76 1.17; Ni(s) 0.50 -0.38 -0.19; Cl(l) 3.09 -2.30 1.83; Cl(l) 3.06 1.28 1.78; Cl(l) -0.27 -3.40 1.78"}}, "notes": ["H2* is bound differently on the clean face (no bond to the slab), so the two faces' values are of unlike states."], "run_times": ["a search for a fragment's layers with the learned potential PET-MAD (80 atoms): 1,263 s on 16 vCPUs (AMD EPYC).", "anneals by molecular dynamics, and relaxations with a learned potential, and not DFT (71 atoms): 109 s on one shared H100.", "relaxations with a learned potential, and not DFT (71 atoms): 2 s on one shared H100.", "rev-vdW-DF2 relaxation of a slab in our DFT code, 4 runs (71 atoms): 41 to 51 s each on 16 vCPUs (AMD EPYC).", "rev-vdW-DF2 single point on a slab in our DFT code, with a search for lower electronic states, 3 runs (71 to 73 atoms): 35 to 239 s each on 16 vCPUs (AMD EPYC, Intel Xeon).", "a search for a fragment's poses with the learned potential PET-MAD (66 atoms): 73 s on 16 vCPUs (AMD EPYC).", "a search for a step's saddles with the learned potential PET-MAD, 2 runs (66 to 73 atoms): 1,000 to 1,418 s each on 16 vCPUs (AMD EPYC).", "a search for a fragment's poses among spectators with the learned potential PET-MAD (73 atoms): 242 s on 16 vCPUs (AMD EPYC).", "rev-vdW-DF2 search for a saddle and its ends in our DFT code, with the learned potential PET-MAD choosing the steps (73 atoms): 743 s on 16 vCPUs (Intel Xeon).", "r²SCAN+rVV10 single point on a slab in our DFT code, with a search for lower electronic states, 2 runs (71 to 73 atoms): 96 to 174 s each on 16 vCPUs (AMD EPYC, Intel Xeon).", "optB88-vdW single point on a slab in our DFT code, with a search for lower electronic states, 2 runs (71 to 73 atoms): 27 to 33 s each on 16 vCPUs (AMD EPYC).", "RPBE single point on a slab in our DFT code, with a search for lower electronic states, 2 runs (71 to 73 atoms): 19 to 26 s each on 16 vCPUs (AMD EPYC).", "rev-vdW-DF2 force constants of an adsorbate by finite differences in our DFT code (73 atoms): 122 s on 16 vCPUs (AMD EPYC)."]}